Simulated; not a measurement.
{"formula": "Ag2FeInO4", "space_group": "P-3m1", "property": "relaxed structure and formation energy", "method": {"name": "r²SCAN+U (U = 2.5 eV on Fe)", "program": "dft", "known_error": "On oxides and halides with a U in our tests, it missed measured formation enthalpies by 0.03 eV per atom and volumes by 1% on average. Its competing phases and elements may have used one too. Put on one zero, their energies agreed within 0.13 meV per atom in nine of ten, but about one magnetic run in fifty ended in another state."}, "notes": ["A learned potential took the relaxation's first steps, and DFT finished it. No distortion of lower symmetry was looked for, except any that an order of spins or orbitals brings, so the crystal may be unstable against one.", "The hull is built from a list of measured and predicted phases of these elements, in the same method. Most of those were relaxed by a learned potential and then loosely by DFT, which in a few left the potential's cell as it was.", "The energies of the metals with a U, and of O₂, F₂ and Cl₂, each have a shift that is fitted to measured formation enthalpies.", "A label such as O1 counts that element's sites, in the structure's order.", "The formation energy is relative to fcc Ag, Fe's fitted energy, tetragonal In and O₂'s fitted energy.", "Our list of phases has no other structure of this formula, so none was compared.", "Its gap is called direct or indirect in the zone of the magnetic cell, which is 4 times as large as the crystal's primitive cell and folds its bands.", "In our tests on oxides, the gap in r²SCAN with a U missed measured ones by 0.5 eV on average, and was about as often too wide as too narrow.", "r²SCAN+U can choose the wrong magnetic order, or give one to a crystal that really has none."], "caution": "Some of these results are doubtful; see the notes after them.", "values": {"formation_energy_eV_per_atom": -1.215, "energy_above_hull_meV_per_atom": 28, "band_gap_eV": 1.06, "gap_is_direct": false, "least_direct_gap_eV": 1.24, "density_g_per_cm3": 6.86, "volume_Å3_per_atom": 13.62, "magnetic_order": "antiferromagnetic", "kind_of_order_is_decided_in_this_method": true, "net_moment_μB_per_formula_unit": 0.0, "dimensions_of_bonding": 3, "is_polar": false, "nearest_neighbours_Å": {"Fe–O": 2.07, "Ag–O": 2.08, "In–O": 2.15}, "neighbours": {"Ag": "2 O at 2.08 and 2.09 Å (180° apart) and 6 Ag at 3.17 Å", "Fe": "6 O at 2.07 Å [FeO₆ octahedron, angles 80 to 100°]", "In": "6 O at 2.15 Å [InO₆ octahedron, angles 85 to 95°]", "O1": "3 Fe at 2.07 Å and 1 Ag at 2.08 Å", "O2": "1 Ag at 2.09 Å and 3 In at 2.15 Å"}, "shortest_distances_of_other_pairs_Å": {"Fe–Fe": 3.17, "In–In": 3.17, "Ag–Fe": 3.55, "Ag–In": 3.7}, "lowest_mixture_of_other_formulas": [{"formula": "AgFeO2", "space_group": "R-3m", "share_of_atoms": 0.5, "formation_energy_eV_per_atom": -1.168, "structure_is_from": "the Materials Project"}, {"formula": "AgInO2", "space_group": "P6_3/mmc", "share_of_atoms": 0.5, "formation_energy_eV_per_atom": -1.317, "structure_is_from": "the Materials Project"}], "energy_above_that_mixture_meV_per_atom": 28}, "structure": {"cell": {"a": 3.168, "c": 12.535}, "sites": [["Ag", "2d", "1/3", "2/3", 0.2431], ["Fe", "1a", 0, 0, 0], ["In", "1b", 0, 0, 0.5], ["O", "2d", "1/3", "2/3", 0.0772], ["O", "2d", "1/3", "2/3", 0.4097]], "relaxed_in": "r²SCAN+U (U = 2.5 eV on Fe)", "before_relaxation": {"source": "a calculated one from the Open Quantum Materials Database", "space_group": "P-3m1", "cell": {"a": 3.155, "c": 12.642}, "sites": [["Ag", "2d", "1/3", "2/3", 0.2426], ["Fe", "1a", 0, 0, 0], ["In", "1b", 0, 0, 0.5], ["O", "2d", "1/3", "2/3", 0.0778], ["O", "2d", "1/3", "2/3", 0.4084]]}}, "notes_on_the_results": {"notes": ["Through its 6 O, Fe shares edges with 6 Fe. Through its 6 O, In shares edges with 6 In. That count leaves out Ag.", "In its magnetic order, a distortion shifts atoms by up to 0.01 Å, which is averaged out in the structure that is given.", "Occupations of the d shells' natural orbitals, out of 1 for each spin, with U = 2.5 eV on Fe: Fe, majority 1.00 × 3, 0.99 × 2 and minority 0.28, 0.27, 0.08, 0.07 × 2."]}, "run_times": {"relaxation_and_ground_state": ["The learned potential PET-OMat, first guess at the structure, which DFT may not use (8 atoms): 10 s on 4 vCPUs (AMD EPYC).", "r²SCAN+U single point, 12 runs: from 7 s (8 atoms, 98 k-points, light settings) to 20 s (16 atoms, 72 k-points, spin-polarised, light settings) on 4 vCPUs (AMD EPYC), summing to 2.3 min.", "r²SCAN+U single point, 6 runs (spin-polarised): from 15 s (32 atoms, 36 k-points, light settings) to 39 s (32 atoms, 144 k-points) on 16 vCPUs (AMD EPYC), summing to 2.3 min.", "r²SCAN+U relaxation (8 atoms, 98 k-points, spin-polarised, 5 steps): 15 s on 4 vCPUs (AMD EPYC).", "r²SCAN+U relaxation, 2 runs (spin-polarised, 5 steps): 11 s (16 atoms, 48 k-points) and 29 s (32 atoms, 25 k-points) on 16 vCPUs (AMD EPYC).", "r²SCAN+U single point with band energies, 2 runs (32 atoms, 144 k-points, spin-polarised): 53 s (bands at 50 k-points) and 53 s (bands at 43 k-points) on 16 vCPUs (AMD EPYC).", "Together these used 87 vCPU-minutes."]}}